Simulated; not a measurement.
{"capacitor": "A film of polar (Pca2₁) Hf₀.₅Zr₀.₅O₂ (001), 4 cation planes thick, at the polar bulk's lattice, between W(110) electrodes", "model": "It's a periodic stack at 0 K, which starts as one domain with abrupt, coherent interfaces, though the search may move their outermost anions. One slab of the electrode joins the film's top to the next image's bottom, which shorts the capacitor. The cell's area is 79.2 Å², each plane has 6 of the film's cations, and the electrodes are strained onto it. The alloy is one ordered arrangement, with the same composition in every layer, so its gap can differ from a random alloy's. Unless a change is named, the film starts stoichiometric, with each face ending in half of a plane of O, one for each outermost cation. Polarisation is counted from the cubic fluorite's, with every O kept between its two planes of cations.", "method": "Plane-wave PAW DFT in VASP 6.6.1 at 520 eV, with 2 irreducible k-points, Gaussian smearing of 0.15 eV and no spin. For each face the learned potential PET-MAD proposed structures, from a basin-hopping search of the registry and the outermost atoms' places, at one orientation of the electrode. Where it found several low ones, they were ranked by three DFT steps each, in a film of 6 cation planes whose middle was held as in the bulk. The whole stack's atoms and its third cell vector were then relaxed in r²SCAN+rVV10, with PET-MAD proposing the steps. Every other method is a single point on that structure. A barrier is the distance from the Fermi level to the film's band edge, extrapolated to its outermost cations along the straight line of the electrostatic potential at its middle's atoms, whose slope is the field. In a polar (001) fluorite that line is fitted with a tail from each face, which falls to 31% a plane, so its field is the one that the middle would have without the faces' distortions. r²SCAN+rVV10's edges are those of a crystal that repeats the film's middle, on a Γ-centred mesh and without spin–orbit coupling. Each other method's edges are those, moved by its difference from r²SCAN+rVV10 in the bulk. r²SCAN+rVV10, PBEsol, LDA and RPBE, whose gaps are too small, are each self-consistent in the whole stack. The values with HSE06's edges keep r²SCAN+rVV10's potential and Fermi level in the stack. The polarisation is the Berry phase of the crystal that repeats the middle, and the displacement field adds the electrons' response to the film's field, by PBEsol's optical permittivity. A layer's offset is null where it lacks a fifth or more of the bulk's anions. A contact is a pair within 1.2 times the sum of its covalent radii, and isn't a bond where anions lie between two metals.", "known_errors": "These ideal interfaces miss our marks against measured ones, which are rough, oxidised and full of defects. Our 52 barriers with HSE06's edges are a mean of 0.6 eV (28%) off, counting three that we couldn't calculate as wholly wrong, and their changes between electrodes 0.47 eV (94%), with 71% of signs right. In GaN the Fermi level always came out too near the valence band, by up to 1.2 eV. In our own tests, HSE06 in the whole stack differed from its edges alone by a mean of 0.15 eV, and by up to 0.7 (25%). An electrode twice as thick moved two stacks' barriers by up to 0.07 eV (3%), and Quantum ESPRESSO matched VASP's PBEsol barriers to a mean of 0.01 eV (under 1%). The barriers' changes on switching also miss our mark. Eight are a mean of 0.7 eV (130%) from measured ones, which is worse than guessing no change. SrRuO₃'s screening length on BaTiO₃ is 2.1 and 3.4 times two measured ones. An electrode twice as thick moved two stacks' changes by 0.05 eV (14 and 10%). Faces of nearly the same energy can have very different barriers, and the search can miss a lower one. Between HfO₂, Hf₀.₅Zr₀.₅O₂ and ZrO₂ on one electrode, beyond the usual shift between those films, 30% of the barriers differed by over 0.25 eV (14% of their mean), and the worst by 2.5 eV, which can reverse the change on switching. So such a difference may come from the face that was found, and not from the film or electrode.", "numerical_checks": "The relaxation took 5 DFT points, and left a largest force of 0.039 eV/Å. A single point with spin ended with no moment over 0.05 µB.", "doubts": ["Some of these results are doubtful; see the notes after them."], "the_film's_bulk": {"lattice": "stress-free", "atoms_in_its_cell": 12, "that_cell's_r²SCAN+rVV10_edges_A": [5.245, 5.035, 5.057], "angles_deg": [90.0, 90.0, 90.0], "gaps_eV": {"r²SCAN+rVV10": 4.59, "PBEsol": 4.03, "LDA": 3.97, "RPBE": 4.14, "TASK": 5.33, "HSE06": 5.75}, "the_polar_phase's_r²SCAN+rVV10_polarisation_across_the_film_uC_per_cm2": 54.7, "its_PBEsol_optical_permittivity": 5.22}, "the_electrodes": {"crystal": "bcc W", "face": "W(110)", "r²SCAN+rVV10_bulk_a_b_c_A": [3.153, 3.153, 3.153], "principal_strains_to_fit_the_film_percent": [2.1, 0.3], "atomic_planes": 5, "atoms_in_its_first_plane": {"W": 11}}, "polarised_upwards": {"outcome": "It stays polar, with 113% of the bulk's polarisation across its middle.", "between_the_outermost_cation_planes_A": 7.5, "r²SCAN+rVV10_in_the_middle": {"upward_polarisation_of_its_structure_at_no_field_uC_per_cm2": 61.8, "strain_across_the_film_percent": -1.1}, "r²SCAN+rVV10_cation_planes_from_the_bottom": {"height_A": [0.0, 2.5, 5.01, 7.5], "cations'_offset_above_their_layer's_anions_A": [null, 0.32, 0.33, null], "that_offset_in_the_bulk_A": [0.29, 0.29, 0.29, 0.29], "states_at_the_Fermi_level_per_eV_and_cation": [0.095, 0.0055, 0.0089, 0.22], "cations'_mean_Bader_charge_e": [2.45, 2.67, 2.66, 2.27]}, "r²SCAN+rVV10_interfaces": {"bottom": {"outermost_cations_to_the_electrode's_first_plane_A": 2.81, "that_plane's_buckling_A": 0.23, "outermost_non-metals'_heights_beyond_those_cations_A": {"O": [1.17, 1.24, 1.24, 1.38, 1.41, 1.49]}, "contacts_from_the_film_to_the_electrode": [{"pair": "O–W", "per_nm2": 18.9, "shortest_and_mean_A": [2.05, 2.17]}, {"pair": "Zr–W", "per_nm2": 13.9, "shortest_and_mean_A": [2.94, 3.43]}, {"pair": "Hf–W", "per_nm2": 13.9, "shortest_and_mean_A": [2.97, 3.48]}], "Bader_charge_of_the_electrode's_nearer_half_e_per_nm2": 3.33, "outermost_non-metals'_mean_Bader_charges_e": {"O": -1.25}, "search": "PET-MAD relaxed 192 structures, and DFT tried 4. In J/m² over the chosen one they had 0.00, 0.04, 0.20, 0.16 in r²SCAN+rVV10, roughly, and 0.00, 0.04, 0.13, 0.14 on PET-MAD."}, "top": {"outermost_cations_to_the_electrode's_first_plane_A": 2.54, "that_plane's_buckling_A": 0.33, "outermost_non-metals'_heights_beyond_those_cations_A": {"O": [0.28, 0.33, 0.41, 0.43, 0.51, 0.89]}, "contacts_from_the_film_to_the_electrode": [{"pair": "O–W", "per_nm2": 8.8, "shortest_and_mean_A": [2.03, 2.1]}, {"pair": "Zr–W", "per_nm2": 15.1, "shortest_and_mean_A": [2.81, 3.25]}, {"pair": "Hf–W", "per_nm2": 15.1, "shortest_and_mean_A": [2.83, 3.29]}], "Bader_charge_of_the_electrode's_nearer_half_e_per_nm2": -0.14, "outermost_non-metals'_mean_Bader_charges_e": {"O": -1.26}, "search": "PET-MAD relaxed 192 structures, and DFT tried 4. In J/m² over the chosen one they had 0.00, 0.08, 0.11, 0.12 in r²SCAN+rVV10, roughly, and 0.00, 0.07, 0.09, 0.11 on PET-MAD."}}, "r²SCAN+rVV10_structure": {"formula": "O48Hf12Zr12W55", "cell_A": [[5.245, 0.0, 0.0], [0.005, 15.105, 0.0], [-0.345, 3.625, 21.647]], "only_these_atoms_are_printed": "those from 0.7 Å inside the outermost cations' planes to 3.7 Å outside", "atoms_x_y_z_A": "W 3.40 3.06 -2.93; W 0.64 4.58 -2.92; W 2.11 11.34 -2.92; W 3.89 0.50 -2.88; W 4.94 10.05 -2.85; W 1.53 14.26 -2.76; W 0.98 1.79 -2.75; W 2.98 5.83 -2.74; W 2.46 8.52 -2.74; W 0.02 7.14 -2.73; W 4.39 12.68 -2.70; O 1.35 9.97 -1.49; O 3.35 14.20 -1.41; O 4.19 8.73 -1.38; O 0.67 3.37 -1.24; O 3.28 4.25 -1.24; O 0.57 13.39 -1.17; Hf 5.02 4.94 -0.05; Zr 2.41 12.66 -0.05; Zr 2.39 2.63 -0.04; Hf 5.05 15.05 -0.02; Zr 2.51 7.58 0.05; Hf 5.09 10.02 0.11; O 0.72 6.66 0.59; O 3.36 0.94 0.64; O 3.35 10.98 0.64; Hf 0.03 7.54 7.45; Zr 2.76 10.17 7.47; Hf 0.17 12.72 7.49; Zr 2.70 4.96 7.50; Hf 0.11 2.66 7.51; Zr 2.83 14.86 7.58; O 2.13 12.10 7.79; O 4.75 10.84 7.83; O 0.78 5.71 7.91; O 3.36 6.84 7.93; O 4.13 1.19 8.01; O 1.49 1.29 8.39; W 2.14 12.32 9.89; W 4.91 10.84 9.90; W 0.74 5.38 9.91; W 3.22 6.85 9.96; W 1.35 2.68 10.06; W 4.07 1.29 10.06; W 3.67 4.03 10.08; W 1.55 15.02 10.08; W 4.46 13.65 10.08; W 2.60 9.54 10.21; W 0.28 8.19 10.22"}}, "notes_on_the_results": {"doubts": ["The film is too thin to have a bulk-like middle, so no barrier or field is given, and its polarisation is rough."]}, "run_times": ["r²SCAN+rVV10 relaxation of the film's bulk crystal in VASP (12 atoms): 974 s on 32 vCPUs (AMD EPYC).", "r²SCAN+rVV10, PBEsol, LDA, RPBE, TASK band edges of the film's bulk crystal in VASP (12 atoms): 110 s on 32 vCPUs (AMD EPYC).", "HSE06 band edges of the film's bulk crystal in VASP (12 atoms): 2,856 s on 32 vCPUs (AMD EPYC).", "r²SCAN+rVV10 Berry phases and PBEsol optical permittivity of the film's bulk crystal in VASP (12 atoms): 1,084 s on 32 vCPUs (AMD EPYC).", "r²SCAN+rVV10 relaxation of an electrode's bulk crystal in VASP (2 atoms): 181 s on 16 vCPUs (AMD EPYC).", "search for an interface's structure with the learned potential PET-MAD, 2 runs (127 atoms): 578 to 656 s each on 32 vCPUs (Intel Xeon).", "first relaxation of a capacitor with the learned potential PET-MAD, 8 runs (127 to 163 atoms): 20 to 67 s each on 8 vCPUs (AMD EPYC).", "r²SCAN+rVV10 relaxation of a capacitor in VASP, with steps from PET-MAD, 8 runs (127 to 163 atoms): 1,117 to 2,429 s each on 32 vCPUs (AMD EPYC, Intel Xeon).", "r²SCAN+rVV10 single point of a capacitor in VASP, with Bader charges by critic2 (127 atoms): 486 s on 32 vCPUs (AMD EPYC).", "PBEsol, LDA, RPBE single points of a capacitor in VASP (127 atoms): 621 s on 32 vCPUs (AMD EPYC).", "PBEsol single point of a capacitor in VASP (127 atoms): 518 s on 32 vCPUs (AMD EPYC).", "r²SCAN+rVV10 single point of a capacitor with spin in VASP (127 atoms): 1,421 s on 32 vCPUs (Intel Xeon).", "TASK single point of a capacitor in VASP (127 atoms): 417 s on 32 vCPUs (AMD EPYC).", "r²SCAN+rVV10 band edges and Berry phase of a crystal that repeats the film's middle in VASP (12 atoms): 624 s on 32 vCPUs (AMD EPYC)."]}